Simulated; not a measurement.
{"formula": "SnH2F2", "space_group": "P2_1", "property": "electric field gradients and quadrupole couplings", "method": {"name": "r²SCAN+rVV10", "program": "dft", "known_error": "In our tests on 74 crystals, 83 quadrupole couplings of various elements lay typically 10% from the measured ones, and within 25% four times in five, though small ones can be far off."}, "notes": ["The gradients are for atoms at rest. Vzz is the tensor's principal value of largest size. A coupling is the size of eQVzz/h, for the isotope's tabulated quadrupole moment Q (Stone, IAEA, INDC(NDS)-0833, 2021). A site's number counts its element's sites in the structure's order.", "Spin–orbit coupling is left out, which can move the gradients at and beside Sn. In our tests it moved some heavy elements' by next to nothing, and Bi's in Bi₂Se₃ by over half.", "Our tests had no ²H.", "The remaining notes are on the crystal's structure and ground state.", "The gap in r²SCAN+rVV10 is typically 20 to 30% too narrow, by our tests."], "caution": "The crystal's structure or ground state is in some doubt; see the notes after the results.", "structure": {"cell": {"a": 5.17, "b": 4.761, "c": 5.933, "beta": 103.29}, "sites": [["Sn", "2a", 0.1928, 0, 0.3297], ["H", "2a", 0.356, 0.519, 0.9984], ["H", "2a", 0.4775, 0.527, 0.0945], ["F", "2a", 0.1175, 0.1614, 0.6312], ["F", "2a", 0.4045, 0.6869, 0.5361]], "relaxed_in": "r²SCAN+rVV10", "starting_structure": "a calculated one from the Alexandria database"}, "values": {"sites": {"Sn": {"Vzz_1e21_V_per_m2": -24.5, "asymmetry": 0.16}, "H1": {"Vzz_1e21_V_per_m2": 3.22, "asymmetry": 0.01, "Vzz_axis": "towards a neighbouring H", "isotope": "2H", "quadrupole_coupling_size_MHz": 0.223, "highest_NQR_line_MHz": 0.168}, "H2": {"Vzz_1e21_V_per_m2": 3.13, "asymmetry": 0.01, "Vzz_axis": "towards a neighbouring H", "isotope": "2H", "quadrupole_coupling_size_MHz": 0.216, "highest_NQR_line_MHz": 0.163}, "F1": {"Vzz_1e21_V_per_m2": 8.63, "asymmetry": 0.42}, "F2": {"Vzz_1e21_V_per_m2": 10.6, "asymmetry": 0.22}}}, "ground_state": {"method": "r²SCAN+rVV10", "program": "dft", "energy_above_hull_meV_per_atom": 22, "magnetic_order": "none"}, "notes_on_the_results": {"notes": ["The remaining notes are on the crystal's structure and ground state.", "The crystal's relaxation moved far from the starting structure."]}, "run_times": {"this_property": ["r²SCAN+rVV10 single point with electric field gradients (10 atoms, 280 k-points): 12 s on 16 vCPUs (Intel Xeon)."]}}